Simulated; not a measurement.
{"formula": "HoNiSb", "space_group": "F-43m", "property": "relaxed structure and ground state", "method": {"name": "r²SCAN", "program": "our DFT code", "spin_orbit_shift_from": {"band gap": "r²SCAN+SOC in VASP"}, "in_general": "The crystal is relaxed with density functional theory in our DFT code, a plane-wave PAW code, using r²SCAN, a meta-GGA functional, with spin. DFT starts from a learned potential's guess (PET-MAD or PET-OMat) where that lies near the starting structure, and from the starting structure too where the guess goes far. A few collinear magnetic orders are tried wherever a moment survives, and the relaxation keeps the starting symmetry unless such an order lowers it. All this is at 0 K, for perfectly ordered crystals, without zero-point energy, spin–orbit coupling, a Hubbard U or long-range dispersion forces.", "caveats": ["Holding 4f in the core leaves false steps in formation energy. Beyond La's own error against measurement, our sesquioxides in plain r²SCAN are bound too weakly by 0.4 eV for each Pr, 0.25 for Nd and 0.1 for Sm, and too strongly by up to 0.1 for Tb to Er and 0.2 for Tm.", "The steps are smaller in alloys. The energy above competing phases mostly cancels these steps. A frozen 4f shell overstates the lanthanides' contraction. In our r²SCAN tests against measured cells, insulators' volumes were typically 2% too large with Pr or Nd and 1 to 2% too small with Dy to Tm, against 0.5% too large with Y, La or Lu.", "Our PAW files hold the 4f electrons of Ho in the core, as those of a trivalent ion, so its 4f moments and levels are left out unless a method treats that shell by name."]}, "notes": ["Ho is calculated as trivalent, with its 4f electrons held in the core, so their moment and levels are left out. Its PAW file is pslibrary's, regenerated by Quantum ESPRESSO 7.5's atomic code with an added f projector that was set by agreement with VASP.", "Holding 4f in the core leaves false steps in formation energy. Beyond La's own error against measurement, our sesquioxides in plain r²SCAN are bound too weakly by 0.4 eV for each Pr, 0.25 for Nd and 0.1 for Sm, and too strongly by up to 0.1 for Tb to Er and 0.2 for Tm. Gd's and Lu's, with 4f in the valence, are 0.15 and 0.2 too weak on that scale. The steps are smaller in alloys. The energy above competing phases mostly cancels these steps. A frozen 4f shell overstates the lanthanides' contraction. In our r²SCAN tests against measured cells, insulators' volumes were typically 2% too large with Pr or Nd and 1 to 2% too small with Dy to Tm, against 0.5% too large with Y, La or Lu."], "structure": {"cell": {"a": 6.286}, "sites": [["Ho", "4a", 0, 0, 0], ["Ni", "4c", 0.25, 0.25, 0.25], ["Sb", "4b", 0.5, 0.5, 0.5]], "relaxed_in": "r²SCAN", "starting_structure": "a measured one from the Crystallography Open Database", "before_relaxation": {"space_group": "F-43m", "cell": {"a": 6.29}, "sites": [["Ho", "4a", 0, 0, 0], ["Ni", "4c", 0.25, 0.25, 0.25], ["Sb", "4b", 0.5, 0.5, 0.5]]}}, "values": {"volume_Å3_per_atom": 20.7, "density_g_per_cm3": 9.23, "band_gap_eV": 0.4, "least_direct_gap_eV": 1.32, "band_gap_with_spin_orbit_eV": 0.38, "magnetic_order_without_4f_moments": "none"}, "measured": ["Measured at an unlisted temperature: a = 6.290 Å (Proc. Rare Earth Res. Conf., 11th 2, 642, 1974; COD 1537832). The relaxed volume is 0.2% smaller."], "notes_on_the_results": {"notes": ["Relaxed HoNiSb: space group F-43m, 3 atoms in the primitive cell, 20.70 Å³ per atom, 9.23 g/cm³", "Neighbours: Ho has 4 Ni at 2.72 Å and 6 Sb at 3.14 Å. Ni has 4 Sb at 2.72 Å and 4 Ho at 2.72 Å. Sb has 4 Ni at 2.72 Å and 6 Ho at 3.14 Å.", "Formation energy: −1.019 eV per atom, from hcp Ho (space group P6_3/mmc; taken without spin, though weak 5d moments would lower it by about 20 meV per atom), ferromagnetic fcc Ni (space group Fm-3m) and rhombohedral Sb (space group R-3m).", "Magnetism: no moments survive from a start with parallel spins. Ho's 4f moment is left out, since its 4f electrons are held in the core.", "Band gap (r²SCAN): 0.40 eV, indirect, from Γ to X. The least direct gap is 1.32 eV, at a point near k = (0.17, 0.06, 0). Here k is in the reciprocal axes of the conventional cell.", "Band gap in VASP's r²SCAN, with spin–orbit coupling: 0.39 eV, against 0.40 eV without it. The same change would take the gap in our DFT code's r²SCAN to 0.38 eV, and its least direct gap to 1.24.", "In VASP's r²SCAN the coupling raises the formation energy by 0.003 eV per atom, which would take the value in our DFT code's r²SCAN to −1.016."]}, "run_times": {"this_calculation": ["The learned potential PET-OMat, first guess at the structure, which DFT may not use (3 atoms): 7 s on 4 vCPUs (Intel Xeon).", "Our DFT code, r²SCAN single point, 3 runs (3 atoms): from 5 s (864 k-points) to 9 s (5×5×5 k-mesh, spin-polarised) on 4 vCPUs, summing to 20 s.", "Our DFT code, r²SCAN relaxation (3 atoms, 7×7×7 k-mesh, 4 steps): 8 s on 4 vCPUs (AMD EPYC).", "Our DFT code, r²SCAN single point with band energies, 3 runs (3 atoms, 7×7×7 k-mesh): from 3 s (bands at 11 k-points) to 4 s (bands at 73 k-points) on 4 vCPUs (AMD EPYC), summing to 10 s."]}}